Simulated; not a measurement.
{"formula": "IrSn", "space_group": "P6_3/mmc", "property": "electron–phonon coupling and superconductivity", "method": {"name": "Harmonic phonons and their coupling to the electrons by linear response in PBEsol, with spin–orbit coupling, and then the isotropic Eliashberg equations, with an assumed μ* of 0.13, the conventional value (arXiv:cond-mat/9604124), which we take at the phonons' root mean square energy", "program": "dft", "known_error": "In our tests on 11 heavy superconductors it gave 0.4 to 3.4 times the measured transition temperatures, and typically 0.8 times."}, "notes": ["The mesh of phonons stands for a supercell 11 Å wide. The electrons' smearing of 0.4 eV, with which the phonons were calculated, can hide a weak charge-density wave. For the sums over the Fermi surface, the phonons and their coupling were interpolated onto a much denser mesh.", "A transition temperature of zero means that none was found down to 0.1 K.", "Our own script gets the gap at 0 K, which is Δ and not 2Δ, from the isotropic transition by Mitrović's fit, the coherence length from that gap, and the penetration depth from λ and the plasma energy, as means over directions for a crystal without defects.", "It's in PBEsol since we don't run r²SCAN's linear response with spin–orbit coupling."], "caution": "Some of these results are doubtful; see the notes after them.", "structure": {"cell": {"a": 3.989, "c": 5.634}, "sites": [["Ir", "2a", 0, 0, 0], ["Sn", "2c", "1/3", "2/3", 0.25]], "relaxed_in": "r²SCAN", "starting_structure": "a measured one from the Crystallography Open Database"}, "values": {"electron_phonon_coupling_lambda": 0.38, "lambda_by_the_element_that_moves": {"Ir": 0.22, "Sn": 0.16}, "three_lowest_branches_share_of_lambda_percent": 60, "most_strongly_coupled_share_of_the_zone_that_gives_half_of_lambda_percent": 42, "superconducting_temperature_K": 0.11, "superconducting_temperature_at_other_mu_star_K": {"0.10": 0.29, "0.16": 0}, "superconducting_temperature_anisotropic_K": 0.14, "superconducting_temperature_by_mcmillans_formula_K": 0.13, "superconducting_temperature_by_allen_and_dynes_formula_K": 0.13, "superconducting_gap_meV": 0.017, "london_penetration_depth_nm": 40, "coherence_length_nm": 7000, "sommerfeld_coefficient_with_phonon_enhancement_mJ_per_K2_per_mol_of_formula_units": 2.8, "states_of_both_spins_at_fermi_level_per_eV_per_atom": 0.44, "plasma_energy_eV": 5.9, "root_mean_square_fermi_speed_1e6_m_per_s": 0.76, "coupling_weighted_logarithmic_mean_phonon_energy_meV": 9.3, "coupling_weighted_root_mean_square_phonon_energy_meV": 12, "lambda_times_mean_square_phonon_energy_meV2": 56, "phonon_energy_below_which_half_of_lambda_lies_meV": 9.1, "highest_phonon_energy_meV": 26}, "ground_state": {"method": "r²SCAN", "program": "dft", "energy_above_hull_meV_per_atom": 0, "magnetic_order": "none"}, "notes_on_the_results": {"notes": ["The values aren't for the structure given, but for the one to which it relaxes again in PBEsol without spin–orbit coupling, where its volume is 1.1% smaller.", "The anisotropic transition temperature is from equations that let the gap vary over the Fermi surface, and follow the density of states away from the Fermi level. At a quarter of that temperature, the middle 90% of the states at the Fermi level have gaps of 0.015 to 0.028 meV, a spread of 66% of their mean. With a transition under 1 K, that spread is unsure, and isn't among the values.", "With an eighth of the points on the mesh for the Fermi surface, λ comes out within 1%, and the transition within 0.1 K. The full mesh's density of states is within 3% of the converged one. The phonons' own mesh wasn't refined. At q = (0.5, 0, 0) and q = (0.5, 0, 0.5) in the reciprocal axes of the cell that is given, where a distortion would double the primitive cell, the phonons are merely interpolated, so an instability there could be missed."]}, "run_times": {"this_property": ["PBEsol single point (4 atoms, 144 k-points): 3 s on 4 vCPUs (AMD EPYC).", "PBEsol relaxation, 2 runs (4 atoms): 6 s (700 k-points, 5 steps) and 11 s (3,468 k-points, 4 steps) on 4 vCPUs.", "PBEsol+SOC DFPT electron–phonon coupling with its ground state, Boltzmann resistivity and Eliashberg equations (4 atoms, 486 k-points, 18-point q-mesh, 9,216-point fine k- and q-mesh): 26 min on 60 vCPUs (Intel Xeon).", "Together these used 26 vCPU-hours."]}}